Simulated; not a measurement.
{"formula": "MgFeScO4", "space_group": "Imma", "property": "altermagnetism and spin splitting", "method": {"name": "r²SCAN+U (U = 2.5 eV on Fe)", "program": "dft", "known_error": "Its classing of a given order agreed with a second analysis for all 137 antiferromagnets in our tests, so it is as sure as the calculated order and structure."}, "notes": ["The remaining notes are on the crystal's structure and ground state.", "In our tests on oxides, the gap in r²SCAN with a U missed measured ones by 0.5 eV on average, and was about as often too wide as too narrow.", "r²SCAN+U can choose the wrong magnetic order, or give one to a crystal that really has none."], "values": {"is_altermagnet": false, "largest_spin_moment_within_a_sphere_μB": 3.85}, "structure": {"cell": {"a": 5.992, "b": 6.113, "c": 8.516}, "sites": [["Mg", "4c", 0.25, 0.25, 0.25], ["Fe", "4e", 0, 0.25, 0.6292], ["Sc", "4a", 0, 0, 0], ["O", "8h", 0, 0.0095, 0.2456], ["O", "8i", 0.2401, 0.25, 0.0045]], "relaxed_in": "r²SCAN+U (U = 2.5 eV on Fe)", "starting_structure": "a calculated one from the Alexandria database"}, "ground_state": {"method": "r²SCAN+U", "program": "dft", "energy_above_hull_meV_per_atom": 48, "magnetic_order": "antiferromagnetic"}, "notes_on_the_results": {"notes": ["In the calculated order, spins are parallel out to 3.63 Å, and opposed in all of the Fe–Fe pairs at 3.77 Å. The real crystal's pattern can be another.", "It isn't an altermagnet, since a translation takes one spin's atoms to the other's, which makes the two spins' bands the same at every k-point. None of the orders that were searched is one."]}}